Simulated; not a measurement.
{"formula": "CaGa2As2", "space_group": "R-3m", "property": "surface energy and band edges", "of": {"face": "(1 0 -1 1)", "termination": "Ga, with As at 0.67 Å beneath it as cut"}, "method": {"name": "r²SCAN on a slab, with HSE06 for the band edges that are marked so", "program": "dft", "known_error": "In our tests on ten faces, ionisation energies were on average 0.4 eV off in HSE06 and 0.8 in r²SCAN, and up to 1.1 and 1.7 too low (MgO), and seven faces' affinities 0.3 and 0.4 eV off on average, and up to 0.9 and 1.2; the surface energy is untested."}, "notes": ["The band edges are the crystal's own, and leave out the face's states in the gap.", "The cut breaks 11.9 Ga–As (2.52 Å), 6.0 Ca–As (3.00 Å) and 3.0 Ga–Ga (2.43 Å) bonds per nm², for the two new faces together.", "The slab is bare and stoichiometric. A learned potential (PET-OMat) chose its cut and starting positions, from which r²SCAN relaxed it, with its middle held. A reconstruction may have been missed."], "caution": "Some of these results are doubtful; see the notes after them.", "values": {"surface_energy_J_per_m2": 0.81, "ionisation_energy_eV": 3.22, "electron_affinity_eV": 3.04, "ionisation_energy_hse06_eV": 3.27, "electron_affinity_hse06_eV": 2.87, "empty_surface_states_below_conduction_bottom_eV": 0.25, "tensile_surface_stress_averaged_over_directions_N_per_m": 1.7, "outer_atoms_move_out_from_slab_middle_A": {"Ga": {"least": -0.95, "greatest": 0.04}}}, "structure": {"cell": {"a": 3.987, "c": 24.966}, "sites": [["Ca", "3a", 0, 0, 0], ["Ga", "6c", 0, 0, 0.4513], ["As", "6c", 0, 0, 0.2564]], "relaxed_in": "r²SCAN", "starting_structure": "a calculated one from the Materials Project", "slab": {"atoms": 70, "thickness_A": 23.9, "surface_cell": {"a": 7.97, "b": 8.63, "gamma": 103.3}}}, "ground_state": {"method": "r²SCAN", "program": "dft", "energy_above_hull_meV_per_atom": 0, "magnetic_order": "none"}, "notes_on_the_results": {"notes": ["Relaxing forms new Ga–As bonds of 2.44 Å in place of severed ones, and doubles the face's cell.", "It moves Ga atoms by up to 2.1 Å, so the values are of a face that has rearranged, and may no longer end as it was cut.", "Another cut of this face gives 0.84 J/m².", "The remaining notes are on the crystal's structure and ground state.", "In r²SCAN, a gap as narrow as this crystal's is often half the real one, or less."]}, "run_times": {"this_property": ["The learned potential PET-OMat, first guess at the structure, which DFT may not use (5 atoms): 7 s on 4 vCPUs (Intel Xeon).", "The learned potential PET-OMat, screening and relaxations of candidate slabs, 3 runs (at most 128 atoms): from 38 s (1 face) to 2.4 min (12 faces) on 16 vCPUs, summing to 3.8 min.", "r²SCAN relaxation in a fixed cell (25 atoms, 18 k-points, cell with vacuum, 5 steps): 5.2 min on 4 vCPUs (AMD EPYC 7571).", "r²SCAN relaxation in a fixed cell, 7 runs (cell with vacuum): from 28 s (35 atoms, 18 k-points, 5 steps) to 2.4 min (70 atoms, 9 k-points, 6 steps) on 16 vCPUs, summing to 8.5 min.", "r²SCAN single point, 7 runs: from 20 s (5 atoms, 352 k-points) to 65 s (25 atoms, 24 k-points, cell with vacuum) on 4 vCPUs, summing to 4.2 min.", "r²SCAN single point, 12 runs (cell with vacuum): from 16 s (35 atoms, 24 k-points) to 1.9 min (35 atoms, 98 k-points) on 16 vCPUs (AMD EPYC), summing to 11 min.", "r²SCAN single point with band energies, 4 runs (cell with vacuum): from 43 s (35 atoms, 24 k-points, bands at 21 k-points) to 4.4 min (70 atoms, 16 k-points, bands at 20 k-points) on 16 vCPUs, summing to 11 min.", "r²SCAN single point with band energies, 2 runs (5 atoms, bands at 1 k-point): 6 s (200 k-points) and 7 s (196 k-points) on 4 vCPUs (AMD EPYC).", "HSE06 single point with band energies, 2 runs (5 atoms, 196 k-points, bands at 3 k-points): 15 to 46 s each on 16 vCPUs.", "HSE06 single point (25 atoms, 10 k-points, cell with vacuum): 8.8 min on 16 vCPUs (AMD EPYC).", "HSE06 single point, 3 runs (50 atoms, 6 k-points, cell with vacuum): 39 to 48 min each on 32 vCPUs (AMD EPYC), summing to 2.2 h.", "Together these used 82 vCPU-hours.", "These runs were for 5 cuts of its faces together."]}}